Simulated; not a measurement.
{"formula": "Y3Mg3AgAu2", "space_group": "P-62m", "property": "surface energy and work function", "of": {"face": "(1 0 -1 0)", "terminations": ["YMgAg, with Mg at 1.65 Å beneath it as cut", "Mg, with Au at 0.57 Å beneath it as cut"]}, "method": {"name": "r²SCAN on a slab", "program": "dft", "known_error": "In our r²SCAN tests, work functions were 0.2 eV too low on average and up to 0.7 (37 faces of 16 crystals), and five elements' mean surface energies within 21% of measurement; compounds' are untested."}, "notes": ["The surface stress is rough: in our test on one face of a metal, it went from 0.8 to 1.9 N/m with the mesh and the thickness.", "The cut breaks 13.0 Y–Mg (3.43 Å), 6.5 Mg–Ag (2.77 Å), 6.5 Mg–Mg (3.31 Å), 6.5 Y–Au (3.06 Å), 3.2 Mg–Au (2.95 Å) and 3.2 Y–Ag (3.20 Å) bonds per nm², for the two new faces together.", "The slab's two sides differ, so its energy and stress are their means, and any pair of numbers is in the order of the terminations.", "The slab is bare and stoichiometric. A learned potential (PET-OMat) chose its cut and starting positions, from which r²SCAN relaxed it, with its middle held. A reconstruction may have been missed, and no other thickness was tried.", "The values leave out spin–orbit coupling."], "values": {"mean_surface_energy_J_per_m2": 1.16, "work_function_eV": [3.54, 3.6], "mean_tensile_surface_stress_averaged_over_directions_N_per_m": 0.6, "outer_atoms_move_out_from_slab_middle_A": [{"Ag": -0.06, "Y": -0.25, "Mg": 0.04}, {"Mg": 0.07}]}, "structure": {"cell": {"a": 7.694, "c": 4.013}, "sites": [["Y", "3f", 0.4158, 0, 0], ["Mg", "3g", 0.7518, 0, 0.5], ["Ag", "1a", 0, 0, 0], ["Au", "2d", "1/3", "2/3", 0.5]], "relaxed_in": "r²SCAN", "starting_structure": "a calculated one from the Open Quantum Materials Database", "slab": {"atoms": 18, "thickness_A": 13.3, "surface_cell": {"a": 4.01, "b": 7.69, "gamma": 90.0}}}, "ground_state": {"method": "r²SCAN", "program": "dft", "energy_above_hull_meV_per_atom": 0, "magnetic_order": "none"}, "notes_on_the_results": {"notes": ["Another cut of this face gives 1.17 J/m², as the mean of its two sides.", "Another cut of this face gives 1.23 J/m²."]}, "run_times": {"this_property": ["The learned potential PET-OMat, first guess at the structure, which DFT may not use (9 atoms): 11 s on 4 vCPUs (AMD EPYC).", "The learned potential PET-OMat, screening and relaxations of candidate slabs, 3 runs (at most 112 atoms): from 16 s (1 face) to 2.5 min (10 faces) on 16 vCPUs, summing to 3.3 min.", "r²SCAN relaxation in a fixed cell, 6 runs (cell with vacuum): from 21 s (27 atoms, 25 k-points, 4 steps) to 8.3 min (72 atoms, 15 k-points, 7 steps) on 16 vCPUs (Intel Xeon), summing to 14 min.", "r²SCAN single point, 8 runs: from 41 s (27 atoms, 64 k-points, cell with vacuum) to 5.7 min (72 atoms, 28 k-points, cell with vacuum) on 16 vCPUs (Intel Xeon), summing to 19 min.", "r²SCAN single point, 3 runs (9 atoms): from 41 s (1,088 k-points) to 2.5 min (1,176 k-points) on 4 vCPUs (Intel Xeon), summing to 5.5 min.", "Together these used 9.9 vCPU-hours.", "These runs were for 6 cuts of its faces together."]}}